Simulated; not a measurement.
{"formula": "Y2Sc3Cu2", "space_group": "C2/m", "property": "electric field gradients and quadrupole couplings", "method": {"name": "r²SCAN", "program": "dft", "known_error": "In our tests on 74 crystals, none a known magnet or with a U, 83 quadrupole couplings lay typically 10% from the measured ones, but small ones can be far off, and in four salts with nearly degenerate d orbitals Fe's Mössbauer splittings were mostly 1.6 to 3 times too large."}, "notes": ["The gradients are for atoms at rest. Vzz is the tensor's principal value of largest size. A coupling is the size of eQVzz/h, for the isotope's tabulated quadrupole moment Q (Stone, IAEA, INDC(NDS)-0833, 2021). A site's number counts its element's sites in the structure's order.", "The gradients are those of the magnetic state, whose order, uneven filling of the orbitals or slight distortion can give a site a gradient or an asymmetry that the structure's symmetry forbids. Where it makes a site's atoms differ, the largest is given. An NQR line leaves out the hyperfine field of that order, which would split it.", "The remaining notes are on the crystal's structure and ground state.", "r²SCAN can give a metal moments that are too large, or that the real one lacks, and can choose the wrong order."], "caution": "Some of these results are doubtful; see the notes after them.", "structure": {"cell": {"a": 11.896, "b": 3.483, "c": 8.698, "beta": 116.96}, "sites": [["Y", "4i", 0.3479, 0, 0.1969], ["Sc", "2a", 0, 0, 0], ["Sc", "4i", 0.1162, 0, 0.4409], ["Cu", "4i", 0.3376, 0, 0.7672]], "relaxed_in": "r²SCAN", "starting_structure": "a calculated one from the Alexandria database"}, "values": {"sites": {"Y": {"Vzz_1e21_V_per_m2": -5.16, "asymmetry": 0.23}, "Sc1": {"Vzz_1e21_V_per_m2": -1.35, "asymmetry": 0.69, "isotope": "45Sc", "quadrupole_coupling_size_MHz": 7.17, "highest_NQR_line_MHz": 1.46}, "Sc2": {"Vzz_1e21_V_per_m2": -0.96, "asymmetry": 0.31, "isotope": "45Sc", "quadrupole_coupling_size_MHz": 5.1, "highest_NQR_line_MHz": 1.08}, "Cu": {"Vzz_1e21_V_per_m2": -4.11, "asymmetry": 0.86, "Vzz_axis": "at 77° to its shortest bond (to Sc)", "isotope": "63Cu", "quadrupole_coupling_size_MHz": 21.9, "highest_NQR_line_MHz": 12.2}}}, "ground_state": {"method": "r²SCAN", "program": "dft", "energy_above_hull_meV_per_atom": 53, "magnetic_order": "antiferromagnetic", "kind_of_order_is_decided_in_this_method": false}, "notes_on_the_results": {"notes": ["By Löwdin's projections, Cu's d orbitals hold 9.67 electrons, and dxy + dx²−y² − (dxz + dyz)/2 − dz² is 0.00, with z along the axis of Vzz. These counts move charge from anions to cations, so they compare only between sites with like neighbours, and to about 0.03 electron. A positive imbalance makes Vzz more positive, but uneven p orbitals, which aren't counted, often outweigh it.", "At Y, Sc1 and Sc2, a coarser mesh of k-points may change the gradient by up to a quarter, or by 0.04 × 10²¹ V/m² where it is small.", "Where the asymmetry is near 1, Vzz's sign and axis say little.", "The remaining notes are on the crystal's structure and ground state.", "The magnetic order is undecided, since the lowest states are too close to rank with confidence."]}, "run_times": {"this_property": ["r²SCAN single point with electric field gradients, 2 runs (14 atoms, spin-polarised): 2.2 min (280 k-points) and 3.6 min (576 k-points) on 16 vCPUs (AMD EPYC).", "r²SCAN single point (14 atoms, 288 k-points, spin-polarised): 2.1 min on 16 vCPUs (AMD EPYC).", "Together these used 2.1 vCPU-hours."]}}